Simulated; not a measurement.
{"formula": "Mn3Al10", "space_group": "P6_3/mmc", "property": "dilute substitutional solute", "of": {"solute": "Fe"}, "method": {"name": "r²SCAN supercell, relaxed in a fixed cell and corrected for its strain", "program": "dft", "known_error": "In pure non-magnetic metals, plain r²SCAN missed 22 measured heats of solution by 0.13 eV on average and up to 0.5, 32 changes of volume by 0.6 Å³ and up to 3.8, with transition metals' the worst, and 18 bindings with a vacancy by 0.07 eV and up to 0.2, and all three heats at saturation were 0.3 to 0.7 eV too high; no compound was checked; no magnet was checked in this functional."}, "notes": ["One atom of Fe took the place of one of Mn or Al in an antiferromagnetic supercell of 78 atoms that repeats every 10.9 Å, and the atoms were relaxed in the fixed cell. Each of four unlike sites was calculated.", "An element's sites are numbered in the order in which the structure lists them.", "The remaining notes are on the crystal's structure and ground state.", "r²SCAN can give a metal moments that are too large, or that the real one lacks, and can choose the wrong order."], "structure": {"cell": {"a": 7.517, "c": 7.864}, "sites": [["Mn", "6h", 0.1173, 0.2346, 0.25], ["Al", "2a", 0, 0, 0], ["Al", "6h", 0.4574, 0.9148, 0.25], ["Al", "12k", 0.2041, 0.4082, 0.5632]], "relaxed_in": "r²SCAN", "starting_structure": "a calculated one from the Materials Project"}, "values": {"replaces": "Mn", "heat_of_solution_from_its_element_eV": -0.91, "chemical_potential_of_the_replaced_atom_for_that_heat_from_its_element_eV": -0.93, "heat_of_solution_at_saturation_eV": 0.03, "change_of_volume_Å3_per_solute_atom": -2.4, "solute_moment_μB": 2.0}, "ground_state": {"method": "r²SCAN", "program": "dft", "energy_above_hull_meV_per_atom": 0, "magnetic_order": "antiferromagnetic"}, "notes_on_the_results": {"notes": ["Its heat of solution on Mn is −0.91 eV, counted from ferromagnetic bcc Fe (space group Im-3m), so dissolving it gives off heat. That is for the growth of the host that favours the solute most, with a chemical potential, counted from the element at 0 K, of −0.93 eV for Mn, in equilibrium with elemental Al. The heat would be 0.16 eV on Al2, 0.30 eV on Al3 and 0.35 eV on Al1, in the growth that favours each. So those differences needn't be site preferences. The Fe prefers the site of Mn to that of Al2 by 1.17 eV where the host is grown poorest in Mn, and the site of Mn to that of Al2 by 0.73 eV where it is poorest in Al. At saturation the heat on Mn is 0.03 eV, with chemical potentials, counted from the elements at 0 K, of −0.94 eV for Fe and −0.93 eV for Mn, in equilibrium with elemental Al and solid Fe₄Al₁₃ from the Materials Project. The higher the heat at saturation, the less dissolves. r²SCAN puts the magnetic metal Fe too low in energy beside many of its compounds, so a heat that is counted from it may be some tenths of an eV too high, above all where the solute loses its moment.", "With the Fe on Mn, relaxing moves the nearest atoms: 10 Al by under 0.01 Å on average; 2 Mn by 0.01 Å inwards. The Fe stays on the site, and as nearest neighbours has 10 Al at 2.42 to 2.74 Å and 2 Mn at 2.64 Å. By the cell's stress and the host's bulk modulus, each atom of Fe would shrink the crystal by 2.4 Å³, or 16% of a mean atom's volume. The Fe has a moment of 1.96 μB. A real solute's may fluctuate or be screened, which this calculation can't show, and its size and heat depend on it. The cell has a net moment of 0.39 μB, against the solute's.", "On Al2 the Fe would change the volume by −4.5 Å³, has a moment of 2.55 μB, and has 2 Mn at 2.48 Å and 10 Al at 2.70 to 2.89 Å. On Al3 it would change the volume by −2.9 Å³, has a moment of 2.75 μB, and has 10 Al at 2.64 to 2.98 Å and 3 Mn at 2.67 to 2.81 Å. On Al1 it would change the volume by −2.3 Å³, has a moment of 2.44 μB, and has 6 Mn at 2.43 to 2.51 Å and 6 Al at 2.65 Å.", "No site between the atoms was calculated. Each cell was relaxed again after the Fe had been pushed 0.3 Å off its place, so that no symmetry could hold it. That gained no more than 0.02 eV. A lower form may still have been missed. Zero-point motion and the entropy of vibrations are left out."]}, "run_times": {"this_property": ["Choice of a supercell: 2 s on 16 vCPUs (AMD EPYC).", "r²SCAN single point (26 atoms, 525 k-points, spin-polarised): 10 s on one H100 GPU.", "r²SCAN single point, 14 runs (spin-polarised): from 48 s (78 atoms, 3×3×3 k-mesh) to 9.2 min (78 atoms, 175 k-points) on 16 vCPUs (AMD EPYC), summing to 45 min.", "r²SCAN relaxation in a fixed cell, 12 runs (78 atoms, 3×3×3 k-mesh, spin-polarised): from 57 s (4 steps) to 3.4 min (6 steps) on 16 vCPUs (AMD EPYC), summing to 27 min.", "Together these used 19 vCPU-hours and 10 s of an H100.", "Its runs, timed or not, include those on the perfect crystal, but not any shared ones behind its elements' energies and its competing phases."]}}